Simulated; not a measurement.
{"reaction": "AgCl(CNMe) → AgCl + CNMe", "what": "Loss of CNMe from chloro(methyl isocyanide)silver as a neutral molecule, in the gas", "ligands": {"CNMe": "methyl isocyanide"}, "about": "Each species is calculated as one uncharged molecule in vacuum, in its lowest form found, whatever its form in a real solid, liquid or vapour. Molecules are chosen to fill series, and some have never been made.", "series": ["Loss of CNMe from MCl(CNMe) as a neutral molecule, in the gas", "Loss of L from AgClL as a neutral molecule, in the gas"], "method": {"program": "The DFT code, in Gaussian basis sets, with all electrons and scalar relativity (X2C).", "structures": "Shapes, conformers and spins were searched with the learned potential OrbMol-v2. The lowest few of each spin were then relaxed in PBE0-D3(BJ), which also gave the harmonic vibrations. That used x2c-TZVPPall on C and H, and the energies' basis on other atoms.", "energies": "Single points on those structures, each with a search for lower electronic states, in x2c-TZVPPall (quadruple zeta from K on) with added diffuse functions, and with no counterpoise correction. Open shells are unrestricted, and so is a singlet where that lowers it. Each species has the spin that is lowest in ωB97M-V, which is the main method. ωB97M(2) is a double hybrid. Its second-order term can fail badly for a partly filled d shell, above all in the first row.", "CCSD(T)": "On restricted Hartree–Fock orbitals, in x2c-TZVPPall, plus MP2's change on going to x2c-QZVPPall with added diffuse functions. Hf to Hg instead have cc-pwCVTZ-PP and cc-pwCVQZ-PP, with core potentials. The valence is correlated, with any shells just under it, and the rest is frozen. It isn't extrapolated to a complete basis.", "thermal_terms": "An ideal gas at 1 bar, of rigid rotors with PBE0-D3(BJ)'s unscaled harmonic vibrations. The entropy of modes under about 100 cm⁻¹ is damped by Grimme's formula. Only one conformer counts, so entropies and free energies of floppy molecules are rough. All the methods share these terms, and the spin–orbit shift.", "charges_and_bond_orders": "Intrinsic charges and spin populations come from the DFT code's own form of intrinsic atomic orbitals, and bond orders are Wiberg–Mayer indices in similar orbitals.", "spin_orbit_coupling": "Its shift is that of self-consistent two-component PBE0, in a triple-zeta basis with spin–orbit core potentials on heavy atoms. A light degenerate radical has its first-order lowering instead, and a free F, Cl or Br atom has its hydride's shift plus that lowering (an atom's from the DFT code's built-in PBE atom)."}, "check_against_measurements": "This reaction counts as unchecked, as the check had too few cases like it. On 25 measured binding enthalpies of neutral ligands (mostly CO on transition metals, and amines and ethers on group 13), ωB97M-V is off by a mean of 13 kJ/mol (12%), and misses the marks that were set beforehand.", "check_of_the_search": "Of 139 random reactions that were searched again, with 2.5 times the effort and other random starts, 0 of 263 species and 2 of 32 saddles came out over 4 kJ/mol lower. The largest fall in a barrier was 41 kJ/mol (13%). The reaction enthalpies moved by a mean of 0.1 kJ/mol (0.04%). That leaves out 1 whose repeat hadn't ended.", "products_less_reactants": {"enthalpy_at_298_K_kJ_per_mol": {"ωB97M-V": 145.6, "PBE0-D3(BJ)": 163.4, "r²SCAN-D4": 180.2, "ωB97M(2)": 163.7, "CCSD(T)": 163.0}, "agreement": "The 5 values agree on its sign. They span 35 kJ/mol, or 24% of ωB97M-V's.", "its_parts_kJ_per_mol": {"ωB97M-V electronic energy": 150.6, "spin–orbit shift": 0.5, "PBE0-D3(BJ) zero-point energy": -6.0, "heating to 298 K": 0.4}, "PBE0-D3(BJ)_entropy_at_298_K_J_per_mol_K": 146, "ωB97M-V_Gibbs_energy_at_1_bar_kJ_per_mol": {"298 K": 102, "500 K": 71, "700 K": 40}, "D3(BJ)_dispersion's_part_of_PBE0's_value_kJ_per_mol": 4.6}, "the_broken_bond_in_PBE0-D3(BJ)": {"ligand": "CNMe", "distances_Å": {"Ag–C": 2.009}, "bond_order": 0.51, "relaxed_force_constant_N_per_m": 166, "ligand's_intrinsic_charge_e": 0.11, "ligand's_Bader_charge_e": 0.14, "electronic_energy_to_part_the_unrelaxed_fragments_kJ_per_mol": 169, "their_relaxation_afterwards_kJ_per_mol": {"the rest": 0, "the ligand": -1}}, "ceilings_on_the_rate": {"method": "A rough ceiling, as no path was searched: the equilibrium constant, times the rate at which the two products would rejoin if every collision of hard spheres 5 Å across did so, and at most kT/h. A barrier to rejoining, a change of spin or the need to line up makes the real rate lower, perhaps by powers of ten. It's the forward rate alone, in the high-pressure limit, so a small molecule at a reactor's pressure can be far slower, and a surface far faster. The rates aren't checked against measurements, and an error of 10 kJ/mol changes one 8-fold at 300 °C. The methods share their entropies, whose error can be tenfold too, and isn't in the spread.", "200 °C": {"log10_of_the_rate_per_s": {"ωB97M-V": 1.6, "PBE0-D3(BJ)": -0.4, "r²SCAN-D4": -2.3, "ωB97M(2)": -0.4, "CCSD(T)": -0.4}, "spread_across_methods_in_powers_of_ten": 3.8, "in_ωB97M-V": {"set_by": "the products' parting", "ΔH_kJ_per_mol": 144, "log10_of_the_prefactor_of_exp(−ΔH/RT)_per_s": 17.4}}, "300 °C": {"log10_of_the_rate_per_s": {"ωB97M-V": 4.4, "PBE0-D3(BJ)": 2.8, "r²SCAN-D4": 1.2, "ωB97M(2)": 2.7, "CCSD(T)": 2.8}, "spread_across_methods_in_powers_of_ten": 3.2, "in_ωB97M-V": {"set_by": "the products' parting", "ΔH_kJ_per_mol": 143, "log10_of_the_prefactor_of_exp(−ΔH/RT)_per_s": 17.4}}, "400 °C": {"log10_of_the_rate_per_s": {"ωB97M-V": 6.3, "PBE0-D3(BJ)": 5.0, "r²SCAN-D4": 3.7, "ωB97M(2)": 4.9, "CCSD(T)": 5.0}, "spread_across_methods_in_powers_of_ten": 2.7, "in_ωB97M-V": {"set_by": "the products' parting", "ΔH_kJ_per_mol": 142, "log10_of_the_prefactor_of_exp(−ΔH/RT)_per_s": 17.3}}}, "species": [{"species": "AgCl(CNMe)", "name": "chloro(methyl isocyanide)silver", "formula": "C2H3AgClN", "spin": "singlet", "starts_relaxed": {"by the learned potential": 48, "by DFT, until clearly higher": 3}, "in_PBE0-D3(BJ)": {"bonds_to_the_centre": [{"ligand": "Cl", "count": 1, "distances_Å": {"Ag–Cl": 2.271}, "bond_order": 0.5, "relaxed_force_constant_N_per_m": 191, "ligand's_intrinsic_charge_e": -0.68}, {"ligand": "CNMe", "count": 1, "distances_Å": {"Ag–C": 2.009}, "bond_order": 0.51, "relaxed_force_constant_N_per_m": 166, "ligand's_intrinsic_charge_e": 0.11}], "angles_degrees": {"C–Ag–Cl": [180]}, "centre's_charge_e": {"intrinsic": 0.57, "Bader": 0.49}, "dipole_moment_D": 11.34, "highest_filled_level_eV": -6.92, "orbital_gap_eV": 5.67, "zero_point_energy_kJ_per_mol": 126.9, "entropy_at_298_K_J_per_mol_K": 345, "strongest_harmonic_infrared_bands_[cm⁻¹,km/mol]": [[162, 14], [269, 28], [371, 12], [1479, 29], [2339, 443]], "atoms_Å": "Ag 0.000 0.000 0.000; Cl -0.823 -0.550 2.044; C 0.729 0.487 -1.808; N 1.150 0.768 -2.845; C 1.663 1.111 -4.113; H 1.562 0.262 -4.787; H 1.108 1.960 -4.511; H 2.716 1.377 -4.017"}}, {"species": "AgCl", "name": "silver monochloride", "formula": "AgCl", "spin": "singlet", "spins_tried": ["singlet", "triplet"], "starts_relaxed": {"by the learned potential": 14, "by DFT, until clearly higher": 2}, "in_PBE0-D3(BJ)": {"bonds_to_the_centre": [{"ligand": "Cl", "count": 1, "distances_Å": {"Ag–Cl": 2.289}, "bond_order": 0.68, "relaxed_force_constant_N_per_m": 175, "ligand's_intrinsic_charge_e": -0.62}], "centre's_charge_e": {"intrinsic": 0.62, "Bader": 0.56}, "dipole_moment_D": 5.67, "highest_filled_level_eV": -7.58, "orbital_gap_eV": 4.43, "zero_point_energy_kJ_per_mol": 2.0, "entropy_at_298_K_J_per_mol_K": 246, "strongest_harmonic_infrared_bands_[cm⁻¹,km/mol]": [[333, 19]], "atoms_Å": "Ag 0.000 0.000 0.000; Cl 0.054 0.846 2.126"}}, {"species": "CNMe", "name": "methyl isocyanide", "formula": "C2H3N", "smiles": "[C-]#[N+]C", "spin": "singlet"}], "run_times": ["search over shapes, conformers and spins, with the learned potential OrbMol-v2, 3 runs (2 to 8 atoms): 14 to 40 s each on 4 vCPUs (AMD EPYC).", "PBE0-D3(BJ) relaxations and vibrations, in the DFT code, 3 runs (2 to 8 atoms): 20 to 327 s each on 4 vCPUs (AMD EPYC).", "single points in four functionals, with PBE0's charges and bond orders, in the DFT code, 3 runs (2 to 8 atoms): 32 to 94 s each on 4 vCPUs (AMD EPYC).", "PBE0 single points without and with spin–orbit coupling, in the DFT code, 3 runs (2 to 8 atoms): 3 to 12 s each on 4 vCPUs (AMD EPYC).", "CCSD(T) in a triple-zeta basis, and MP2 in a quadruple-zeta one, in the DFT code (8 atoms): 36 s on 16 vCPUs (AMD EPYC).", "CCSD(T) in a triple-zeta basis, and MP2 in a quadruple-zeta one, in the DFT code, 2 runs (2 to 6 atoms): 10 s each on 4 vCPUs (AMD EPYC).", "PBE0-D3(BJ) single points of the two unrelaxed fragments, in the DFT code (2 atoms): 11 s on 4 vCPUs (AMD EPYC)."]}